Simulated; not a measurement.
{"formula": "Cs2Ag2ThS4", "space_group": "C2/m", "property": "effective masses", "method": {"name": "r²SCAN+rVV10 without spin–orbit coupling or phonons, as the bare bands' conductivity masses, averaged over each edge's carriers at 300 K", "program": "The DFT code and BoltzTraP2 26.3.1", "known_error": "We have no test on the bands of thorium, whose masses depend strongly on the functional."}, "notes": ["A carrier's mass is the harmonic mean over directions.", "The distance to the next band is the least at one k-point, among the states within 0.1 eV of the edge.", "Values are capped at 50 mₑ. A heavier mass is only rough, and the interpolation's noise can make it far too light.", "In reality an actinide's 5f bands are much changed by spin–orbit coupling and by correlation, which are left out, so the figures for any edge that is made of them are only a rough guide.", "Coordinates of k are in the reciprocal axes of the conventional cell.", "The remaining notes are on the crystal's structure and ground state.", "r²SCAN+rVV10 puts Cu's and Ag's filled d levels too high, so such a compound's gap is typically 0.6 to 1.1 eV too narrow, and can close."], "values": {"electron_mass_mₑ": 0.75, "electron_masses_by_direction_mₑ": {"at 11° from c": 0.56, "along b": 0.57, "at 11° from the normal to the bc plane": 2.2}, "electron_density_of_states_mass_mₑ": 0.83, "effective_density_of_conduction_states_at_300_K_per_cm3": 1.9e+19, "conduction_bottom_at": "Γ", "distance_to_the_next_conduction_band_eV": 0.52, "hole_mass_mₑ": 1.2, "hole_masses_by_direction_mₑ": {"along b": 0.48, "along a": 2.9, "normal to the ab plane": "over 50"}, "hole_density_of_states_mass_mₑ": 3.3, "effective_density_of_valence_states_at_300_K_per_cm3": 1.5e+20, "valence_top_at": "zone-boundary point k = (0, 0, 0.5)", "distance_to_the_next_valence_band_eV": 0.28}, "structure": {"cell": {"a": 15.277, "b": 4.215, "c": 8.156, "beta": 108.83}, "sites": [["Cs", "4i", 0.1378, 0, 0.5664], ["Ag", "4i", 0.3189, 0, 0.017], ["Th", "2a", 0, 0, 0], ["S", "4i", 0.1904, 0, 0.175], ["S", "4i", 0.4858, 0, 0.2227]], "relaxed_in": "r²SCAN+rVV10", "starting_structure": "a calculated one from the Alexandria database"}, "ground_state": {"method": "r²SCAN+rVV10", "program": "dft", "energy_above_hull_meV_per_atom": 0, "magnetic_order": "none"}, "notes_on_the_results": {"notes": ["The valence band comes within 0.02 eV of its top at Γ too.", "Holes, whose edge lies at the zone-boundary point k = (0, 0, 0.5): 0.48 mₑ along b, 2.86 along a and 1100 normal to the ab plane, with a harmonic mean of 1.24. Their band comes within 0.02 eV of that edge at Γ, where the gap counts as direct. Their density-of-states mass, with all bands and valleys, is 3.27 mₑ. At the edge's own wavevector, the next band lies 0.47 eV lower. Among the states within 0.1 eV of the edge, that vertical distance falls to about 0.28 eV."]}, "run_times": {"this_property": ["r²SCAN+rVV10 single point with band energies, 5 runs (9 atoms, 36 k-points): from 4 s (bands at 58 k-points) to 14 s (bands at 320 k-points) on 16 vCPUs (Intel Xeon), summing to 45 s.", "BoltzTraP2, band interpolation and Boltzmann transport (9 atoms, 3 bands, 458 irreducible k-points): 3 s on 4 vCPUs (AMD EPYC).", "Together these used 12 vCPU-minutes."]}}